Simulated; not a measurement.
{"formula": "RbAg2PSe2S2", "space_group": "C2", "property": "Bader charges", "method": {"name": "r²SCAN+rVV10, with Bader's analysis of the density", "program": "our DFT code", "known_error": "In our tests on over 100 crystals, our DFT code's and VASP's mean charges of an element differed by 0.01 e in the median, and by about 0.3 e at most, in perchlorates, where our DFT code's match a calculation with all the electrons."}, "notes": ["A Bader charge is not an oxidation state: in a salt it's usually smaller, and in an alloy it also counts how the atoms share the space.", "Our own script averages the atoms' charges, and gives any maximum of the density on a bond between two like atoms of a non-metal or metalloid to those atoms.", "The remaining notes are on the crystal's structure and ground state.", "r²SCAN+rVV10 puts Cu's and Ag's filled d levels too high, so such a compound's gap is typically 0.6 to 1.1 eV too narrow, and can close."], "caution": "The crystal's structure or ground state is in some doubt; see the notes after the results.", "values": {"mean_charges_e": {"Rb": 0.81, "Ag": 0.37, "P": 1.02, "Se": -0.5, "S": -0.78}, "mean_basin_volumes_Å3": {"Rb": 25.2, "Ag": 21.9, "P": 12.6, "Se": 29.9, "S": 25.8}}, "structure": {"cell": {"a": 10.39, "b": 6.723, "c": 6.894, "beta": 126.72}, "sites": [["Rb", "2a", 0, 0, 0], ["Ag", "4c", 0.309, 0.413, 0.3135], ["P", "2b", 0, 0.4192, 0.5], ["Se", "4c", 0.1155, 0.6073, 0.8292], ["S", "4c", 0.1686, 0.2477, 0.5126]], "relaxed_in": "r²SCAN+rVV10", "starting_structure": "a calculated one from the Open Quantum Materials Database"}, "ground_state": {"method": "r²SCAN+rVV10", "program": "our DFT code", "energy_above_hull_meV_per_atom": 8, "magnetic_order": "none"}, "notes_on_the_results": {"notes": ["The remaining notes are on the crystal's structure and ground state.", "The crystal's relaxation moved far from the starting structure."]}, "run_times": {"this_property": ["Our DFT code, r²SCAN+rVV10 single point with Bader charges (8 atoms, 6×6×6 k-mesh): 37 s on 4 vCPUs (AMD EPYC)."]}}